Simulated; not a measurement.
{"formula": "Sc3P2", "space_group": "Pnma", "property": "surface energy and work function", "of": {"face": "(1 0 0)", "termination": "Sc, with ScP at 0.86 Å beneath it as cut"}, "method": {"name": "r²SCAN on a slab", "program": "dft", "known_error": "In our r²SCAN tests, work functions were 0.2 eV too low on average and up to 0.7 (37 faces of 16 crystals), and five elements' mean surface energies within 21% of measurement; compounds' are untested."}, "notes": ["The surface stress is rough: in our test on one face of a metal, it went from 0.8 to 1.9 N/m with the mesh and the thickness.", "The cut parts a slightly buckled plane of atoms, and a face that ends in the whole plane can have very different values.", "The cut breaks 29.4 Sc–Sc (3.04 to 3.56 Å) and 18.4 Sc–P (2.73 to 3.03 Å) bonds per nm², for the two new faces together.", "The slab is bare and stoichiometric. A learned potential (PET-OMat) chose its cut and starting positions, from which r²SCAN relaxed it. A reconstruction may have been missed, and no other thickness was tried."], "structure": {"cell": {"a": 6.948, "b": 3.773, "c": 14.422}, "sites": [["Sc", "4c", 0.0082, 0.25, 0.1033], ["Sc", "4c", 0.1625, 0.25, 0.723], ["Sc", "4c", 0.3645, 0.25, 0.9316], ["P", "4c", 0.1273, 0.25, 0.2941], ["P", "4c", 0.2557, 0.25, 0.5421]], "relaxed_in": "r²SCAN", "starting_structure": "a calculated one from the Materials Project", "slab": {"atoms": 40, "thickness_A": 13.9, "surface_cell": {"a": 3.77, "b": 14.42, "gamma": 90.0}}}, "values": {"surface_energy_J_per_m2": 1.39, "work_function_eV": 2.69, "tensile_surface_stress_averaged_over_directions_N_per_m": 0.0, "outer_atoms_move_out_from_slab_middle_A": {"Sc": -0.35}}, "ground_state": {"method": "r²SCAN", "program": "dft", "energy_above_hull_meV_per_atom": 0, "magnetic_order": "none"}, "run_times": {"this_property": ["The learned potential PET-OMat, first guess at the structure, which DFT may not use (20 atoms): 9 s on 4 vCPUs (Intel Xeon).", "The learned potential PET-OMat, screening and relaxations of candidate slabs, 3 runs (at most 112 atoms): from 71 s (1 face) to 3.6 min (14 faces) on 16 vCPUs (AMD EPYC), summing to 6.3 min.", "r²SCAN relaxation in a fixed cell, 3 runs (cell with vacuum): from 31 s (20 atoms, 60 k-points, 4 steps) to 62 s (40 atoms, 30 k-points, 6 steps) on 16 vCPUs (AMD EPYC), summing to 2.2 min.", "r²SCAN single point, 6 runs: from 32 s (20 atoms, 600 k-points) to 63 s (40 atoms, 60 k-points, cell with vacuum) on 16 vCPUs (AMD EPYC), summing to 4.4 min.", "Together these used 3.5 vCPU-hours.", "These runs were for 3 cuts of its faces together."]}}